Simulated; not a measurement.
{"formula": "NiAu6Zn2", "space_group": "C2/m", "property": "electric field gradients and quadrupole couplings", "method": {"name": "r²SCAN", "program": "our DFT code", "known_error": "These runs use's own PAW data, which differ from the ground state's."}, "notes": ["The gradients are for atoms at rest. Vzz is the tensor's principal value of largest size. A coupling is the size of eQVzz/h, for the isotope's tabulated quadrupole moment Q (Stone, IAEA, INDC(NDS)-0833, 2021). A site's number counts its element's sites in the structure's order.", "Spin–orbit coupling is left out, which can move the gradients at and beside Au. In our tests it moved some heavy elements' by next to nothing, and Bi's in Bi₂Se₃ by over half."], "caution": "Some of these results are doubtful; see the notes after them.", "values": {"sites": {"Ni": {"Vzz_1e21_V_per_m2": -1.64, "asymmetry": 0.62, "isotope": "61Ni", "quadrupole_coupling_size_MHz": 6.43, "highest_NQR_line_MHz": 3.41}, "Au1": {"Vzz_1e21_V_per_m2": 3.98, "asymmetry": 0.88, "Vzz_axis": "at 55° to its shortest bond (to Ni)", "isotope": "197Au", "quadrupole_coupling_size_MHz": 52.6, "highest_NQR_line_MHz": 29.5}, "Au2": {"Vzz_1e21_V_per_m2": 6.8, "asymmetry": 0.94, "Vzz_axis": "towards a neighbouring Zn", "isotope": "197Au", "quadrupole_coupling_size_MHz": 90.0, "highest_NQR_line_MHz": 51.2}, "Au3": {"Vzz_1e21_V_per_m2": 9.81, "asymmetry": 0.36, "Vzz_axis": "at 37° to its shortest bond (to Zn)", "isotope": "197Au", "quadrupole_coupling_size_MHz": 130, "highest_NQR_line_MHz": 66.3}, "Zn": {"Vzz_1e21_V_per_m2": -0.44, "asymmetry": 0.68, "isotope": "67Zn", "quadrupole_coupling_size_MHz": 1.3, "highest_NQR_line_MHz": 0.363}}}, "structure": {"cell": {"a": 8.612, "b": 4.088, "c": 8.424, "beta": 104.65}, "sites": [["Ni", "2a", 0, 0, 0], ["Au", "4i", 0.0015, 0, 0.6876], ["Au", "4i", 0.3331, 0, 0.4423], ["Au", "4i", 0.3372, 0, 0.096], ["Zn", "4i", 0.3356, 0, 0.7819]], "relaxed_in": "r²SCAN", "starting_structure": "a calculated one from the Alexandria database"}, "ground_state": {"method": "r²SCAN", "program": "our DFT code", "energy_above_hull_meV_per_atom": 38, "magnetic_order": "none"}, "notes_on_the_results": {"notes": ["By Löwdin's projections in our DFT code, Au1's d orbitals hold 9.77 electrons, and dxy + dx²−y² − (dxz + dyz)/2 − dz² is 0.00, with z along the axis of Vzz; Au2's d orbitals hold 9.78 electrons, and dxy + dx²−y² − (dxz + dyz)/2 − dz² is −0.01, with z along the axis of Vzz; Au3's d orbitals hold 9.76 electrons, and dxy + dx²−y² − (dxz + dyz)/2 − dz² is −0.02, with z along the axis of Vzz. These counts move charge from anions to cations, so they compare only between sites with like neighbours, and to about 0.03 electron. A positive imbalance makes Vzz more positive, but uneven p orbitals, which aren't counted, often outweigh it.", "The gradient at Au1, Au2 and Au3 is less sure than the known error says. Those of linear gold(I) were 11 to 38% too small, and those of square-planar gold(III) up to 1.9 mm/s off, most of all where the measured one is near zero.", "The gradient at Ni is less sure than the known error says. In our repeats of gradients over 0.3 × 10²¹ V/m² that passed our other checks, our DFT code's and VASP's sizes differed by over a quarter at 17 of 48 sites of Ni, against 4% of the sites of most other elements.", "At Ni and Zn, a coarser mesh of k-points may change the gradient by up to a quarter, or by 0.04 × 10²¹ V/m² where it is small.", "Where the asymmetry is near 1, Vzz's sign and axis say little."]}, "run_times": {"this_property": ["Our DFT code, r²SCAN single point with electric field gradients (9 atoms, 2,800 k-points): 86 s on 16 vCPUs (Intel Xeon).", "Our DFT code, r²SCAN single point with electric field gradients on a coarser k-mesh as a check (9 atoms, 1,296 k-points): 2.5 min on 4 vCPUs (Intel Xeon).", "Our DFT code, r²SCAN single point (9 atoms, 576 k-points): 15 s on 16 vCPUs (AMD EPYC).", "Together these used 37 vCPU-minutes."]}}